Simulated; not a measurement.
{"formula": "NaSnS2", "space_group": "R-3m", "property": "electric field gradients and quadrupole couplings", "method": {"name": "r²SCAN", "program": "dft", "known_error": "In our tests on 74 crystals, 83 quadrupole couplings of various elements lay typically 10% from the measured ones, and within 25% four times in five, though small ones can be far off."}, "notes": ["The gradients are for atoms at rest. Vzz is the tensor's principal value of largest size. A coupling is the size of eQVzz/h, for the isotope's tabulated quadrupole moment Q (Stone, IAEA, INDC(NDS)-0833, 2021).", "Spin–orbit coupling is left out, which can move the gradients at and beside Sn. In our tests it moved some heavy elements' by next to nothing, and Bi's in Bi₂Se₃ by over half."], "caution": "Some of these results are doubtful; see the notes after them.", "structure": {"cell": {"a": 3.872, "c": 20.317}, "sites": [["Na", "3a", 0, 0, 0], ["Sn", "3b", 0, 0, 0.5], ["S", "6c", 0, 0, 0.2435]], "relaxed_in": "r²SCAN", "starting_structure": "a calculated one from the Materials Project"}, "values": {"sites": {"Na": {"Vzz_1e21_V_per_m2": -0.39, "asymmetry": 0.0, "Vzz_axis": "along c", "isotope": "23Na", "quadrupole_coupling_size_MHz": 0.98, "highest_NQR_line_MHz": 0.49}, "Sn": {"Vzz_1e21_V_per_m2": 1.17, "asymmetry": 0.0}, "S": {"Vzz_1e21_V_per_m2": 0.2, "asymmetry": 0.0, "isotope": "33S", "quadrupole_coupling_size_MHz": 0.334, "highest_NQR_line_MHz": 0.167}}}, "ground_state": {"method": "r²SCAN", "program": "dft", "energy_above_hull_meV_per_atom": 90, "magnetic_order": "none"}, "notes_on_the_results": {"notes": ["At Sn and S, a coarser mesh of k-points may change the gradient by up to a quarter, or by 0.04 × 10²¹ V/m² where it is small."]}, "run_times": {"this_property": ["r²SCAN single point with electric field gradients (4 atoms, 13,500 k-points): 15 s on 16 vCPUs (AMD EPYC).", "r²SCAN single point with electric field gradients (4 atoms, 4,624 k-points): 25 s on 4 vCPUs (AMD EPYC).", "Together these used 5.7 vCPU-minutes."]}}